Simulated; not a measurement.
{"formula": "Ag2Se", "space_group": "Cmcm", "property": "band gap", "method": {"name": "HSE06, without phonons or spin–orbit coupling, but for the values that name the coupling", "program": "dft", "known_error": "In our tests on 80 compounds of Cu or Ag, HSE06 missed the measured gap by 0.35 eV on average, and was usually too narrow."}, "notes": ["HSE06's band edges were sought on its k-mesh, at points where the ground state's bands lie at or near their edges, and where its own levels pointed to a narrower gap. So a place that symmetry doesn't fix is usually taken from those bands, and is only rough.", "Coordinates of k are in the reciprocal axes of the conventional cell.", "The remaining notes are on the crystal's structure and ground state.", "A crystal with this formula and space group has been made, but this one began from another, predicted structure, and needn't have the same arrangement of atoms."], "structure": {"cell": {"a": 4.706, "b": 7.779, "c": 7.507}, "sites": [["Ag", "4a", 0, 0, 0], ["Ag", "4c", 0, 0.4323, 0.25], ["Se", "4c", 0, 0.783, 0.25]], "relaxed_in": "r²SCAN", "starting_structure": "a calculated one from the Open Quantum Materials Database"}, "values": {"band_gap_eV": 1.38, "gap_type": "indirect, but nearly direct", "valence_top_at": "Γ", "conduction_bottom_at": "near k = (0, 0.11, 0)", "least_direct_gap_eV": 1.41, "least_direct_gap_at": "near k = (0, 0.11, 0)", "band_gap_with_spin_orbit_eV": 1.38}, "measured": ["Measured on Ag2Se (β, orthorhombic, P212121): band gap 0.15 eV (bulk).", "Measured on Ag2Se (P212121): band gap 0.08 eV (293 K).", "Measured on Ag2Se (orthorhombic, P212121): band gap 0.15 eV.", "Measured on Ag2Se (P212121): band gap 0.2 eV (polycrystal).", "Measured on Ag2Se (P212121): band gap 0.07 eV (approximate)."], "ground_state": {"method": "r²SCAN", "program": "dft", "energy_above_hull_meV_per_atom": 18, "band_gap_eV": 0.9, "magnetic_order": "none"}, "notes_on_the_results": {"notes": ["At their nearest, the two edges' k-points lie 0.09 Å⁻¹ apart.", "Spin–orbit coupling doesn't change the gap in r²SCAN on this structure, and so is taken not to change HSE06's.", "The remaining notes are on the crystal's structure and ground state.", "The crystal lies 18 meV per atom above another structure of this formula, a measured one (COD 2230972) in space group P2_12_12_1."]}, "run_times": {"this_property": ["HSE06 single point with band energies (6 atoms, 108 k-points, bands at 4 k-points): 20 s on 16 vCPUs (Intel Xeon).", "r²SCAN+SOC single point with band energies (6 atoms, 75 k-points, with a search for the band edges over many further k-points): 5 s on 16 vCPUs (Intel Xeon).", "Together these used 6.7 vCPU-minutes.", "Of these, the runs added for a study of the band edges with spin–orbit coupling (methods run: r²SCAN+SOC) used 80 vCPU-seconds.", "A calculation may also rest on runs that weren't added for it."]}}